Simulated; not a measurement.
{"formula": "Ba2MgIr", "space_group": "R3m", "property": "magnetic ground state among collinear orders", "method": {"name": "r²SCAN+rVV10", "program": "dft", "known_error": "On metals with no moment on V to Ni or in an f shell in our tests, it told rightly whether a magnet has a net moment or is an antiferromagnet in 4 of 7, gave moments to 7 of 18 that have no magnetic order, and made weak magnets' moments several times too large. Its competing phases and elements may have used any of our builds. Put on one zero, their energies agreed within 0.13 meV per atom in nine of ten, but about one magnetic run in fifty ended in another state."}, "notes": ["The moments are spins alone, and a site's is that within a sphere whose radius is about 0.4 of its atom's shortest bond.", "A label such as Ba1 counts that element's sites, in the structure's order."], "caution": "Some of these results are doubtful; see the notes after them.", "structure": {"cell": {"a": 4.573, "c": 25.28}, "sites": [["Ba", "3a", 0, 0, 0], ["Ba", "3a", 0, 0, 0.1678], ["Mg", "3a", 0, 0, 0.4172], ["Ir", "3a", 0, 0, 0.751]], "relaxed_in": "r²SCAN+rVV10", "starting_structure": "a calculated one from the Alexandria database"}, "values": {"magnetic_order": "antiferromagnetic", "kind_of_order_is_decided_in_this_method": true, "net_moment_μB_per_formula_unit": 0.0, "site_moments_μB": {"Ba1": [0.04, -0.04], "Ba2": [0.05, -0.05]}, "list_of_orders": [{"order": "the ground state's order (spins opposed in all of the Ba1–Ba2 pairs at 4.22 Å and none of the Ba1–Ba1 pairs at 4.58 Å)", "energy_meV_per_magnetic_atom": -9.1}, {"order": "spins opposed in 2/3 of the Ba1–Ba1 pairs at 4.58 Å", "energy_meV_per_magnetic_atom": -8.3}, {"order": "parallel spins", "energy_meV_per_magnetic_atom": 0}]}, "ground_state": {"method": "r²SCAN+rVV10", "program": "dft", "energy_above_hull_meV_per_atom": 75}, "notes_on_the_results": {"notes": ["By their coarse meshes of k-points, the list's energies can be several meV off.", "Spins are opposed in all of the Ba1–Ba2 pairs at 4.24 Å and in none of the Ba1–Ba1 pairs at 4.57 Å. Each spin is spread over several atoms or lies between them. The spin density's absolute value adds up to 0.87 μB per formula unit, and the moments within atomic spheres, without their signs, to 0.09. The state that counts as parallel spins has a net moment of 0.53 μB per formula unit. DFT often gives a metal weak moments that the real one lacks, so this one's may not be real.", "This is the lowest state found from 13 collinear starts. The list's distances and energies, per Ba, are from rougher runs with fewer k-points, on the structure relaxed from parallel spins. With the two compared states relaxed and with the full k-points, this state lies 9.9 meV per Ba below parallel spins. Most of the moment lies outside the spheres of the atoms that count as magnetic, so these energies aren't couplings between those atoms' spins. The list leaves out the starts that lost their opposed spins, or that were compared only on other k-points.", "Its bands and formation energy have no values with spin–orbit coupling, since the run with it ended with other moments than the run without, which may or may not be the coupling's doing."]}}